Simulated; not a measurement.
{"material": "GaN with Be on 18.8% of the cation sites and compensating vacancies on 6.25% of the N sites, stress-free", "series": ["Wurtzites with 9 Be on cation sites and 3 anion vacancies, in a cell of 48 formula units, stress-free: the host changes", "GaN with 9 X on cation sites and 3 anion vacancies, in a cell of 48 formula units, stress-free: the element X changes", "GaN with 3n Be on cation sites and n anion vacancies, in a cell of 48 formula units, stress-free: the number n changes"], "method": "Plane-wave PAW DFT in our DFT code, with static nuclei, in a neutral periodic cell of 48 formula units, Ga39Be9N45. Structures were searched with the learned potential PET-MAD, which also proposed the steps, and relaxed on r²SCAN+rVV10's forces at the k-point (¼, ¼, ¼). Values in r²SCAN, PBEsol and LDA are each relaxed again in that functional, on its own lattice, and HSE06's are single points on the r²SCAN+rVV10 structures. Energies, gaps and charges are taken on four k-points that include Γ, after a search for lower electronic states, which also tries spin in the main method, and in the others if the gap is narrow. A gap is between the last filled and the first empty level there, a defect's included. The smooth cutoff is centred at 570 eV, or 510 eV in HSE06. The cell's size and c/a are free, and it keeps its hexagonal shape. The cations are in one fixed quasi-random arrangement. VASP 6.6.1 repeated the r²SCAN+rVV10 points at (¼, ¼, ¼) and 600 eV. Coordinations are Hoppe's effective ones, with their weighted bond lengths. The dopants' and vacancies' sites aren't searched again in the reversed state, so it can differ in energy. Uniform reversal is a climbing elastic band on which the columns of atoms along c are held in step. The atoms are otherwise free. A barrier is its top over the starting state. That top wasn't tested for a second unstable direction, so a lower way may lie beside it. The polarisation is half the charge that a reversal moves along c, by Berry phases. Those phases, and the images' and the reversed state's energies, are at (¼, ¼, ¼). The steepest slope is the field along c at which the band's own path would run downhill throughout. Nothing is relaxed in a field, so it only estimates the intrinsic coercive field. Real films switch by nuclei and moving walls, at lower fields. The free path holds no atoms, and its barrier depends on the cell's size. It was searched with PET-MAD, on which its way between the saddles rests. The other methods have only the saddle that is highest in the main one.", "known_errors": ["The checks against measurements give mean differences, for r²SCAN+rVV10 unless another method is named. Our marks were set beforehand. A value's is in brackets, and changes between compositions or stresses have to be within 50% of their size, with 80% going the right way.", "The polarisation, against the remanent one of AlScN, AlBN, AlYN, AlGdN, GaScN and ZnMgO films: 7% off on 15 values (mark 10%); the changes are 37% off; 6 of 6 go the right way. This met our marks.", "The steepest slope of a uniform reversal's energy against its polarisation, in stress-free cells, against alloy films' coercive fields: 4.0 times as large on 9 values (mark 50%). This missed our marks. In clamped AlScN it's 6 times. Films switch by nuclei and moving walls.", "That slope's relative changes, against those of coercive fields: the changes are 39% off; 12 of 14 go the right way. This met our marks.", "Barriers have no measured values. Other dopants weren't checked, nor the effects of vacancies.", "VASP's r²SCAN+rVV10 differs by 1% on 6 barriers (of 228 meV per formula unit on average).", "In undoped crystals, on 24 barriers (of 409 meV per formula unit on average), the differences from the RPA are 3% for r²SCAN+rVV10, 4% for r²SCAN, 8% for PBEsol, 4% for LDA and 2% for HSE06.", "The free path is searched twice, the second time harder, and the lower sound one is kept. ", "Our DFT code warns that the Berry phases' mesh is coarse, but 2×2×4 k-points changed 7 polarisations by 0.2% at most.", "Another quasi-random arrangement of the dopants changed 12 uniform barriers by 4% on average, and 19 meV per formula unit at most."], "starting_state": {"r²SCAN+rVV10": {"a_A": 3.139, "c_A": 5.099, "c_over_a": 1.624, "mean_u": 0.3783, "least_and_most_buckling_of_a_column_A": [0.25, 0.85], "volume_per_cation_site_A3": 21.76, "by_element": {"Ga": {"coordination": 3.9, "bond_A": 1.933, "bader_charge_e": 1.65}, "Be": {"coordination": 3.2, "bond_A": 1.707, "bader_charge_e": 1.72}, "N": {"coordination": 3.7, "bond_A": 1.875, "bader_charge_e": -1.77}}}, "gap_eV": {"r²SCAN+rVV10": 1.47, "HSE06": 2.33}}, "uniform_reversal": {"by the layered hexagonal structure": {"motion": "Each buckled layer flattens, and buckles the other way.", "barrier_meV_per_formula_unit": {"r²SCAN+rVV10": 406.8, "r²SCAN": 414.5, "PBEsol": 386.6, "LDA": 400.1, "HSE06": 414.0, "r²SCAN+rVV10 in VASP": 407.9}, "polarisation_uC_per_cm2": {"r²SCAN+rVV10": 125.6, "r²SCAN": 124.9, "PBEsol": 125.4, "LDA": 128.0}, "steepest_slope_as_a_field_there_and_back_MV_per_cm": {"r²SCAN+rVV10": [47.7, 43.2], "r²SCAN": [48.0, 43.7], "PBEsol": [46.5, 42.2], "LDA": [48.7, 44.0]}, "reversed_state's_energy_meV_per_formula_unit": {"r²SCAN+rVV10": 27.2, "r²SCAN": 27.9, "PBEsol": 25.3, "LDA": 26.2}, "r²SCAN+rVV10": {"anions'_mean_travel_against_the_cations_A": 1.241, "effective_charge_of_an_anion_over_that_travel_e": -2.93, "images": {"charge_switched_uC_per_cm2": [0.0, 4.4, 11.9, 25.0, 48.0, 82.1, 125.4, 166.3, 200.2, 223.7, 238.0, 246.3, 251.3], "energy_meV_per_formula_unit": [0.0, 17.3, 66.1, 145.6, 255.3, 361.5, 407.2, 368.3, 273.4, 172.1, 94.1, 45.0, 27.2], "largest_force_left_eV_per_A": 0.07}}, "top": {"r²SCAN+rVV10": {"a_A": 3.273, "c_A": 4.549, "c_over_a": 1.39, "mean_u": 0.5003, "least_and_most_buckling_of_a_column_A": [-0.04, 0.02], "volume_per_cation_site_A3": 21.1, "by_element": {"Ga": {"coordination": 3.8, "bond_A": 1.951, "bader_charge_e": 1.69}, "Be": {"coordination": 2.9, "bond_A": 1.72, "bader_charge_e": 1.73}, "N": {"coordination": 3.5, "bond_A": 1.887, "bader_charge_e": -1.81}}}, "gap_eV": {"r²SCAN+rVV10": 1.35, "HSE06": 2.13}}}}, "lowest_free_path_found": {"search": "PET-MAD relaxed 10 paths, towards 1 reversed state. The one that was kept, by its r²SCAN+rVV10 top, began as the route by the layered hexagonal structure, taken by single columns. It has 21 high summits in PET-MAD, of which r²SCAN+rVV10 refined 1.", "barrier_meV_per_formula_unit": {"r²SCAN+rVV10": 100.3, "r²SCAN": 95.7, "PBEsol": 95.8, "LDA": 102.0, "HSE06": 93.8, "r²SCAN+rVV10 in VASP": 100.8}, "r²SCAN+rVV10": {"barrier_eV_per_cell": 4.81, "barrier_over_the_lowest_uniform_one": 0.25, "columns_at_the_top": {"under a fifth of the way": 9, "on their way": 1, "over four fifths of the way": 14}}, "top": {"r²SCAN+rVV10": {"a_A": 3.148, "c_A": 5.18, "c_over_a": 1.645, "mean_u": 0.5275, "least_and_most_buckling_of_a_column_A": [-0.89, 0.83], "volume_per_cation_site_A3": 22.23, "by_element": {"Ga": {"coordination": 3.8, "bond_A": 1.928, "bader_charge_e": 1.65}, "Be": {"coordination": 3.2, "bond_A": 1.71, "bader_charge_e": 1.73}, "N": {"coordination": 3.7, "bond_A": 1.872, "bader_charge_e": -1.77}}}, "gap_eV": {"r²SCAN+rVV10": 1.54, "HSE06": 2.39}}}, "changes": {"from": "GaN, stress-free", "the barrier to uniform reversal by the layered hexagonal structure, in meV per formula unit": {"r²SCAN+rVV10": -83.4, "r²SCAN": -80.9, "PBEsol": -81.5, "LDA": -86.9, "HSE06": -75.7, "methods_agree_on_the_sign": "yes"}, "the barrier on the lowest free path found, in meV per formula unit": {"r²SCAN+rVV10": -25.9, "r²SCAN": -24.3, "PBEsol": -22.7, "LDA": -24.6, "HSE06": -22.6, "methods_agree_on_the_sign": "yes"}, "the polarisation that reverses by the layered hexagonal structure, in μC/cm²": {"r²SCAN+rVV10": -8.6, "r²SCAN": -8.6, "PBEsol": -8.3, "LDA": -8.6, "methods_agree_on_the_sign": "yes"}}, "r²SCAN+rVV10_structure_at_the_top_by_the_layered_hexagonal_structure": {"cell_A": [[9.82, 0.0, 0.0], [0.0, 11.339, 0.0], [0.0, 0.0, 9.098]], "fractional_positions": {"Ga": "0.9991 0.9987 0.9715; 0.1655 0.2515 0.9645; 0.0053 0.1653 0.2281; 0.1700 0.4194 0.2321; 0.0100 0.9950 0.4684; 0.1780 0.2463 0.4790; 0.9960 0.1647 0.7142; 0.1517 0.4116 0.7122; 0.9963 0.5015 0.9767; 0.1701 0.7476 0.9568; 0.0054 0.6672 0.2222; 0.1769 0.9090 0.2099; 0.0041 0.5034 0.4649; 0.1801 0.7493 0.4792; 0.9990 0.6725 0.7151; 0.1734 0.9211 0.7281; 0.4996 0.2465 0.9795; 0.3330 0.1552 0.2125; 0.4774 0.4098 0.2311; 0.4943 0.2471 0.4679; 0.3382 0.1626 0.7327; 0.3300 0.5005 0.9977; 0.4859 0.7267 0.9707; 0.4941 0.9136 0.2350; 0.4898 0.7409 0.4700; 0.4963 0.9214 0.7003; 0.8341 0.2534 0.9848; 0.6679 0.1635 0.2174; 0.6634 0.9988 0.4719; 0.8315 0.2501 0.4596; 0.6658 0.1684 0.7267; 0.8291 0.4179 0.7070; 0.6672 0.4955 0.9582; 0.8325 0.7535 0.9819; 0.8323 0.9189 0.2180; 0.6565 0.5027 0.4807; 0.8264 0.7481 0.4533; 0.6591 0.6711 0.7383; 0.8301 0.9159 0.7207", "Be": "0.3043 0.0130 0.9696; 0.3309 0.9980 0.4706; 0.5384 0.3957 0.7215; 0.3305 0.6702 0.2189; 0.3351 0.5087 0.4524; 0.3302 0.6919 0.7191; 0.7019 0.0193 0.9666; 0.8678 0.3987 0.2376; 0.6595 0.7029 0.1922", "N": "0.0057 0.9962 0.2260; 0.1740 0.2540 0.2284; 0.0023 0.1681 0.4679; 0.1878 0.4255 0.4985; 0.9998 0.9985 0.7139; 0.1663 0.2443 0.7153; 0.9998 0.1675 0.9743; 0.1683 0.4198 0.9432; 0.0001 0.4914 0.2264; 0.1845 0.7402 0.2201; 0.0014 0.6719 0.4606; 0.1878 0.9209 0.4677; 0.9896 0.5040 0.7152; 0.1678 0.7539 0.7166; 0.9995 0.6679 0.9768; 0.1647 0.9165 0.9702; 0.3415 0.9932 0.1681; 0.4974 0.2433 0.2223; 0.3374 0.1469 0.4758; 0.4910 0.4217 0.4449; 0.3428 0.9979 0.7721; 0.4999 0.2632 0.7246; 0.3288 0.1680 0.9694; 0.5032 0.4180 0.0057; 0.3255 0.5182 0.2236; 0.4895 0.7464 0.1914; 0.3383 0.6481 0.5201; 0.4851 0.9150 0.4719; 0.4955 0.7604 0.7501; 0.3248 0.6480 0.9146; 0.6608 0.9961 0.2131; 0.8366 0.2532 0.2248; 0.6645 0.1662 0.4733; 0.8262 0.4221 0.4502; 0.6626 0.0014 0.7261; 0.8324 0.2545 0.7196; 0.6702 0.1618 0.9708; 0.8298 0.4196 0.9953; 0.8234 0.7493 0.2139; 0.6579 0.6647 0.4449; 0.8320 0.9159 0.4705; 0.6524 0.4964 0.7231; 0.8268 0.7474 0.7214; 0.6661 0.6597 0.9863; 0.8254 0.9234 0.9682"}}, "run_times": ["one route's r²SCAN+rVV10 relaxations and elastic bands in our DFT code, with starts and steps from PET-MAD (93 atoms): 1,433 s on 8 vCPUs (Intel Xeon).", "a search for paths with PET-MAD, and its r²SCAN+rVV10 saddles in our DFT code, 2 runs (93 atoms): 1,815 to 3,503 s each on 16 vCPUs (AMD EPYC, Intel Xeon 6975P-C).", "r²SCAN+rVV10 single points in our DFT code, with a search for lower electronic states and Bader charges (93 atoms): 577 s on 8 vCPUs (Intel Xeon).", "the phases, bands and saddle relaxed again in r²SCAN, in our DFT code, with steps from PET-MAD (93 atoms): 1,106 s on 8 vCPUs (Intel Xeon).", "r²SCAN single points in our DFT code, with a search for lower electronic states (93 atoms): 121 s on 8 vCPUs (Intel Xeon).", "the phases, bands and saddle relaxed again in PBEsol, in our DFT code, with steps from PET-MAD (93 atoms): 300 s on 8 vCPUs (Intel Xeon).", "PBEsol single points in our DFT code, with a search for lower electronic states (93 atoms): 86 s on 8 vCPUs (Intel Xeon).", "the phases, bands and saddle relaxed again in LDA, in our DFT code, with steps from PET-MAD (93 atoms): 403 s on 8 vCPUs (Intel Xeon).", "LDA single points in our DFT code, with a search for lower electronic states (93 atoms): 202 s on 8 vCPUs (Intel Xeon).", "HSE06 single points in our DFT code, with a search for lower electronic states (93 atoms): 2,216 s on 16 vCPUs (Intel Xeon).", "r²SCAN+rVV10 single points in our DFT code, with a search for lower electronic states and Berry phases (93 atoms): 235 s on 8 vCPUs (AMD EPYC).", "r²SCAN single points in our DFT code, with a search for lower electronic states and Berry phases (93 atoms): 293 s on 8 vCPUs (Intel Xeon).", "PBEsol single points in our DFT code, with a search for lower electronic states and Berry phases (93 atoms): 135 s on 8 vCPUs (Intel Xeon).", "LDA single points in our DFT code, with a search for lower electronic states and Berry phases (93 atoms): 181 s on 8 vCPUs (Intel Xeon)."]}